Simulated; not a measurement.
{"formula": "Sr2V3O8", "space_group": "C2/m", "property": "electronic permittivity and Born charges", "method": {"name": "HSE06 perturbation theory, with the ions held, on the structure from r²SCAN+U (U = 1 eV on V), in its magnetic order", "program": "dft", "known_error": "In our tests of HSE06 on 15 magnetic insulators, beside four in which it gave no value or didn't finish, the electronic permittivity was typically 6% from the measured one, and no crystal's mean error was much over 10%, except in two compounds of Eu, whose values were 20 and 51% too high."}, "notes": ["The indices and the reflectance, at normal incidence, hold well below the gap and above the vibrations, and the polarisability is by Clausius and Mossotti's relation. A single permittivity is a mean over directions, and the single index and the reflectance follow from the mean electronic permittivity. The principal indices are listed lowest first, and the birefringence is their spread.", "Tensors have x along a and y in the plane of a and b, and a Born tensor is that of the atom at its site's listed position, with a row for each direction of the field. An element's sites are numbered in the structure's order.", "The structure's stability wasn't tested in HSE06.", "The remaining notes are on the crystal's structure and ground state.", "r²SCAN+U can choose the wrong magnetic order, or give one to a crystal that really has none.", "A U can give moments to a compound with one d electron that really has none, as it does the metal SrVO₃, and VO₂, whose ions really pair."], "caution": "Some of these results are doubtful; see the notes after them.", "values": {"electronic_permittivity": 4.24, "refractive_index": 2.06, "principal_refractive_indices": [1.836, 2.119, 2.202], "birefringence": 0.366, "reflectance_below_the_gap": 0.12, "electronic_polarisability_Å3_per_formula_unit": 21.1, "electronic_permittivity_tensor": [[3.38, 0, -0.12], [0, 4.49, 0], [-0.12, 0, 4.84]], "born_charges_e": [{"site": "Sr", "mean": 2.7, "tensor": [[3.26, 0, 0.38], [0, 2.17, 0], [0.8, 0, 2.66]]}, {"site": "V1", "mean": 5.0, "tensor": [[3.23, 0, -1.31], [0, 4.33, 0], [-1.99, 0, 7.45]]}, {"site": "V2", "mean": 4.39, "tensor": [[2.14, 0, -0.06], [0, 5.6, 0], [0.18, 0, 5.44]]}, {"site": "O1", "mean": -2.5, "tensor": [[-1.54, 0, 0.02], [0, -2.23, 0], [-0.02, 0, -3.73]]}, {"site": "O2", "mean": -2.21, "tensor": [[-1.98, 0, 0.36], [0, -3.43, 0], [0.35, 0, -1.24]]}, {"site": "O3", "mean": -2.44, "tensor": [[-1.75, -0.5, -0.02], [-0.46, -2.14, 0.87], [-0.15, 0.58, -3.43]]}]}, "structure": {"cell": {"a": 11.706, "b": 6.298, "c": 4.934, "beta": 110.93}, "sites": [["Sr", "4i", 0.2774, 0, 0.8377], ["V", "2a", 0, 0, 0], ["V", "4h", 0, 0.2707, 0.5], ["O", "4i", 0.096, 0, 0.3867], ["O", "4i", 0.3999, 0, 0.5292], ["O", "8j", 0.0959, 0.2153, 0.8792]], "relaxed_in": "r²SCAN+U (U = 1 eV on V)", "starting_structure": "a guess, made by putting other elements into another crystal's structure, and relaxing or resizing it with learned potentials"}, "ground_state": {"method": "r²SCAN+U", "program": "dft", "energy_above_hull_meV_per_atom": 71, "magnetic_order": "ferromagnetic", "kind_of_order_is_decided_in_this_method": false}, "notes_on_the_results": {"notes": ["Where the gap without exact exchange is narrow or closed, as it is here, HSE06's electronic permittivity can be far off.", "The remaining notes are on the crystal's structure and ground state.", "The magnetic order is undecided, since the lowest states are too close to rank with confidence.", "The gap depends on the order: in r²SCAN+U and on the same k-points, another state, with opposed spins and no net moment, has a gap that is 0.06 eV wider."]}, "run_times": {"this_property": ["HSE06 single point (13 atoms, 48 k-points, spin-polarised): 2.2 min on 16 vCPUs (AMD EPYC).", "HSE06 DFPT permittivity and Born charges with their ground state (13 atoms, 48 k-points, further k-points of its own for the field's response, spin-polarised): 2.7 min on 32 vCPUs (AMD EPYC).", "Together these used 2.0 vCPU-hours."]}}